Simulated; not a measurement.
{"formula": "PaCoP", "space_group": "P-3m1", "property": "electric field gradients and quadrupole couplings", "method": {"name": "r²SCAN", "program": "dft", "known_error": "In our tests on 74 crystals, 83 quadrupole couplings of various elements lay typically 10% from the measured ones, and within 25% four times in five, though small ones can be far off."}, "notes": ["The gradients are for atoms at rest. Vzz is the tensor's principal value of largest size. A coupling is the size of eQVzz/h, for the isotope's tabulated quadrupole moment Q (Stone, IAEA, INDC(NDS)-0833, 2021). A site's number counts its element's sites in the structure's order.", "Spin–orbit coupling is left out, which can move the gradients at and beside Pa. In our tests it moved some heavy elements' by next to nothing, and Bi's in Bi₂Se₃ by over half.", "The remaining notes are on the crystal's structure and ground state.", "Few compounds of Pa have been made, so a missing competing phase is likelier than usual.", "DFT can miss strong correlation in the 5f bands of protactinium, so the real states at the Fermi level may be quite different."], "caution": "Some of these results are doubtful; see the notes after them.", "values": {"sites": {"Pa1": {"Vzz_1e21_V_per_m2": null}, "Pa2": {"Vzz_1e21_V_per_m2": null}, "Co": {"Vzz_1e21_V_per_m2": 4.15, "asymmetry": 0.0, "Vzz_axis": "along c", "isotope": "59Co", "quadrupole_coupling_size_MHz": 42.1, "highest_NQR_line_MHz": 9.03}, "P": {"Vzz_1e21_V_per_m2": -0.52, "asymmetry": 0.0}}}, "structure": {"cell": {"a": 3.855, "c": 7.669}, "sites": [["Pa", "1a", 0, 0, 0], ["Pa", "1b", 0, 0, 0.5], ["Co", "2d", "1/3", "2/3", 0.2308], ["P", "2d", "1/3", "2/3", 0.739]], "relaxed_in": "r²SCAN", "starting_structure": "a calculated one from the Open Quantum Materials Database"}, "ground_state": {"method": "r²SCAN", "program": "dft", "energy_above_hull_meV_per_atom": 0, "magnetic_order": "none"}, "notes_on_the_results": {"notes": ["In 10²¹ V/m², Vzz comes out as −16.0 (asymmetry 0.00) at Pa1 and −4.18 (asymmetry 0.00) at Pa2. That isn't given as a value, since the f shell may be partly filled, and this calculation can't be relied on for which of its orbitals are filled.", "By Löwdin's projections, Co's d orbitals hold 7.90 electrons, and dxy + dx²−y² − (dxz + dyz)/2 − dz² is −0.02, with z along the axis of Vzz. These counts move charge from anions to cations, so they compare only between sites with like neighbours, and to about 0.03 electron. A positive imbalance makes Vzz more positive, but uneven p orbitals, which aren't counted, often outweigh it.", "At P, a coarser mesh of k-points may change the gradient by up to a quarter, or by 0.04 × 10²¹ V/m² where it is small."]}, "run_times": {"this_property": ["r²SCAN single point with electric field gradients (6 atoms, 4,752 k-points): 51 s on 16 vCPUs (Intel Xeon).", "r²SCAN single point with electric field gradients (6 atoms, 2,601 k-points): 1.7 min on 4 vCPUs (Intel Xeon).", "r²SCAN single point (6 atoms, 1,125 k-points): 33 s on 4 vCPUs (Intel Xeon).", "Together these used 23 vCPU-minutes."]}}